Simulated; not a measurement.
{"formula": "Ti2InC", "space_group": "P6_3/mmc", "property": "the elastic constants, and the bulk, shear and Young's moduli", "method": {"name": "small strains, starting from the crystal as relaxed in revPBE", "program": "our DFT code", "run_in": "revPBE", "as_run": ["Our DFT code strained the relaxed crystal, in revPBE."], "in_general": "The cell is strained slightly along each independent direction, its atoms are relaxed, and the elastic constants are read from the stresses, in the ground state's own method and magnetic order. The moduli are Hill's means for a dense polycrystal at 0 K. They say how a perfect crystal gives at first, and nothing of when it yields or breaks. Our DFT code, VASP or ABINIT gives the forces and stresses, and our own scripts fit the constants to them. Outside our DFT code they also relax the atoms, and they correct VASP's stress for its cutoff."}, "notes": ["Our DFT code strained the relaxed crystal, in revPBE."], "structure": {"cell": {"a": 3.161, "c": 14.308}, "sites": [["Ti", "4f", "1/3", "2/3", 0.5777], ["In", "2c", "1/3", "2/3", 0.25], ["C", "2a", 0, 0, 0]], "relaxed_in": "revPBE", "starting_structure": "a calculated one from the Materials Project"}, "values": {"bulk_modulus_in_GPa": 121, "shear_modulus_in_GPa": 94, "Young's_modulus_in_GPa": 224}, "notes_on_the_results": {"notes": ["Elastic constants in GPa (atoms relaxed under strains of about 2%, x along a and y in the plane of a and b): C₁₁ = 273, C₁₂ = 62.3, C₁₃ = 48.2, C₃₃ = 231, C₄₄ = 81.1.", "A polycrystal, by Hill's mean: bulk modulus 121 GPa, shear modulus 93.9 GPa, Young's modulus 224 GPa, Poisson's ratio 0.19."]}, "run_times": {"this_calculation": ["Our DFT code, revPBE relaxation in a fixed cell for the elastic constants, 4 runs (8 atoms, 2,205 k-points): from 6 s (3 steps) to 43 s (5 steps) on 16 vCPUs (AMD EPYC), summing to 86 s."]}}